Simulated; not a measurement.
{"formula": "GeS", "space_group": "Fddd", "property": "band gap under pressure", "method": {"name": "r²SCAN, from cells of slightly less and more volume with the shape and atoms relaxed, at 0 K", "program": "dft", "known_error": "In our tests of r²SCAN on nine mostly stiff crystals without moments, the gap's dE/d ln V was on average 1.0 eV from the measured one and its dE/dP 7 meV per GPa, though a soft crystal's error per GPa can be many times that."}, "caution": "Some of these results are doubtful; see the notes after them.", "values": {"gap_slope_with_pressure_meV_per_GPa": -161, "gap_slope_with_log_volume_eV": 4.24, "least_direct_gap_slope_with_log_volume_eV": 3.55, "hydrostatic_bulk_modulus_GPa": 26.3}, "measured": ["Measured on GeS (alpha-SnS type, Pnma): bulk modulus 40.7 GPa."], "structure": {"origin_choice": 2, "cell": {"a": 7.25, "b": 8.664, "c": 10.967}, "sites": [["Ge", "16e", 0.3596, 0.125, 0.125], ["S", "16f", 0.125, 0.3263, 0.125]], "relaxed_in": "r²SCAN", "starting_structure": "a calculated one from the Alexandria database"}, "ground_state": {"method": "r²SCAN", "program": "dft", "energy_above_hull_meV_per_atom": 139, "band_gap_eV": 0.85, "magnetic_order": "none"}, "notes_on_the_results": {"notes": ["With 2% less and more volume (steps of 0.02 in ln V), and the shape and atoms relaxed, the pressure changes by +0.57 and −0.49 GPa, which is a bulk modulus of 26.3 GPa. Each 1% of volume changes a by 0.45%, b by 0.33% and c by 0.22%.", "The r²SCAN gap changes by −85 meV when squeezed and by +84 meV when stretched, so dE/d ln V is 4.24 eV and dE/dP is −161.4 meV per GPa.", "The least direct gap changes by −73 meV when squeezed and by +69 meV when stretched, so its dE/d ln V is 3.55 eV and its dE/dP is −135.3 meV per GPa.", "A small strain leads to a lower energy, so the structure may be unstable, and these results are for it with its symmetry kept.", "The remaining notes are on the crystal's structure and ground state.", "Another structure of this formula, a measured one (COD 2107064) in space group Pnma, whose strongest bonds, judged by their lengths, form layers, lies 95 meV per atom below the crystal.", "At its size, the gap in r²SCAN is typically 20 to 40% too narrow, by our tests, and can be under half the real one."]}, "run_times": {"this_property": ["r²SCAN relaxation in a fixed cell, 8 runs (8 atoms, 245 k-points): from 3 s (1 step) to 9 s (2 steps) on 16 vCPUs, summing to 34 s.", "r²SCAN single point with band energies, 3 runs (8 atoms, 144 k-points): from 15 s (bands at 54 k-points) to 17 s (bands at 37 k-points) on 4 vCPUs (Intel Xeon), summing to 47 s.", "Together these used 12 vCPU-minutes."]}}